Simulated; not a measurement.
{"formula": "GaAlSb2", "space_group": "R3m", "property": "surface energy and band edges", "of": {"face": "(1 1 -2 0)", "termination": "GaAlSb2, with GaAlSb2 at 2.17 Å beneath it as cut"}, "method": {"name": "r²SCAN+rVV10 on a slab, with HSE06 for the band edges that are marked so", "program": "dft", "known_error": "In our tests on ten faces, ionisation energies were on average 0.4 eV off in HSE06 and 0.8 in r²SCAN, and up to 1.1 and 1.7 too low (MgO), and seven faces' affinities 0.3 and 0.4 eV off on average, and up to 0.9 and 1.2; the surface energy is untested."}, "notes": ["The cut breaks 3.8 Al–Sb (2.66 Å) and 3.8 Ga–Sb (2.65 Å) bonds per nm², for the two new faces together.", "The slab is bare and stoichiometric. A learned potential (PET-OMat) chose its cut and starting positions, from which r²SCAN+rVV10 relaxed it, with its middle held. A reconstruction may have been missed.", "The remaining notes are on the crystal's structure and ground state.", "Without spin–orbit coupling, a narrow gap in r²SCAN+rVV10 of a compound of Sb, Te, Hg or Tl can be too wide as well as too narrow.", "With spin–orbit coupling a gap in r²SCAN+rVV10 is usually too narrow, so it needn't be nearer the real one than the gap without."], "structure": {"cell": {"a": 4.338, "c": 21.234}, "sites": [["Ga", "3a", 0, 0, 0], ["Al", "3a", 0, 0, 0.4997], ["Sb", "3a", 0, 0, 0.1246], ["Sb", "3a", 0, 0, 0.6253]], "relaxed_in": "r²SCAN+rVV10", "starting_structure": "a calculated one from the Materials Project", "slab": {"atoms": 40, "thickness_A": 21.7, "surface_cell": {"a": 7.51, "b": 7.51, "gamma": 109.5}}}, "values": {"surface_energy_J_per_m2": 0.73, "ionisation_energy_eV": 4.86, "electron_affinity_eV": 4.16, "ionisation_energy_hse06_eV": 5.0, "electron_affinity_hse06_eV": 3.95, "gap_at_face_eV": 0.7, "tensile_surface_stress_averaged_over_directions_N_per_m": 0.5, "outer_atoms_move_out_from_slab_middle_A": {"Ga": -0.52, "Al": -0.52, "Sb": 0.27}}, "ground_state": {"method": "r²SCAN+rVV10", "program": "dft", "energy_above_hull_meV_per_atom": 3, "magnetic_order": "none"}, "notes_on_the_results": {"notes": ["The values leave out spin–orbit coupling, which takes the crystal's gap from 0.70 to 0.49 eV, and can move both band edges."]}, "run_times": {"this_property": ["The learned potential PET-OMat, first guess at the structure, which DFT may not use (4 atoms): 8 s on 4 vCPUs (Intel Xeon).", "The learned potential PET-OMat, screening and relaxations of candidate slabs, 5 runs (at most 128 atoms): from 26 s (1 face) to 2.1 min (12 faces) on 16 vCPUs, summing to 4.7 min.", "r²SCAN+rVV10 relaxation in a fixed cell, 4 runs (cell with vacuum): from 22 s (28 atoms, 12 k-points, 4 steps) to 39 s (40 atoms, 9 k-points, 5 steps) on 16 vCPUs (AMD EPYC), summing to 2.0 min.", "r²SCAN+rVV10 single point, 12 runs: from 17 s (28 atoms, 9 k-points, cell with vacuum) to 2.1 min (48 atoms, 52 k-points, cell with vacuum) on 16 vCPUs (AMD EPYC), summing to 12 min.", "r²SCAN+rVV10 single point, 14 runs: from 7 s (4 atoms, 256 k-points) to 2.4 min (40 atoms, 21 k-points, cell with vacuum) on 4 vCPUs, summing to 13 min.", "r²SCAN+rVV10 single point (40 atoms, 21 k-points, cell with vacuum): 4 s on one H100 GPU.", "r²SCAN+rVV10 single point with band energies, 2 runs (40 atoms, cell with vacuum): 55 s (21 k-points, bands at 21 k-points) and 80 s (16 k-points, bands at 20 k-points) on 16 vCPUs (AMD EPYC).", "r²SCAN+rVV10 single point with band energies, 2 runs (4 atoms, bands at 1 k-point): 3 s (108 k-points) and 9 s (196 k-points) on 4 vCPUs.", "HSE06 single point with band energies (4 atoms, 108 k-points, bands at 1 k-point): 10 s on 16 vCPUs (AMD EPYC).", "HSE06 single point, 2 runs (28 atoms, cell with vacuum): 11 min (9 k-points) and 19 min (8 k-points) on 16 vCPUs (AMD EPYC).", "Together these used 14 vCPU-hours and 4 s of an H100.", "These runs were for 7 cuts of its faces together."]}}